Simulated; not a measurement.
{"formula": "As2Se3", "space_group": "P2_1/c", "property": "a dopant's or impurity's charge states, levels and formation energy", "of": {"defect": "N on Se's site", "site": ["Se", "4e", 0.1281, 0.6193, 0.5974]}, "series": ["Guests on Se's site in As2Se3 (P2_1/c)", "N on Se's site in different crystals"], "results": {"r²SCAN+rVV10": {"method": {"name": "r²SCAN+rVV10 supercell at one k-point, searched from several starting structures in PBEsol, corrected for its size, and set against HSE06's band edges, with the energies of the states that are stable or nearly so from a larger supercell of 120 atoms at four k-points", "program": "VASP 6.6.1 for the supercells and the alignment of the band edges, and our DFT code for the host's permittivities, gap in HSE06 and competing phases, with our own scripts for the search, the relaxations and the size correction", "known_error": "As it's run here, 23 levels of single acceptors were 0.20 eV from measured ones on average, or 48% of their mean depth, and mostly too deep. It gave no value for 1 more, which may be the harder ones. The tests of the method as it's run here weren't blind: the calculation, and our rules for which values count, were refined after results on those cases had been seen, though nothing was fitted to them. With earlier builds and no larger supercell, a blind test missed our pass mark on 15 acceptors, whose depths were 0.20 eV from measured ones on average (75% of the mean depth), and mostly too large. Formation energies were checked only for 8 interstitial 3d metals in Si, and were 0.43 eV (16%) from measured ones on average, and mostly too low.", "formation_energies": "They are VASP's, all raised by 0.13 eV, which is our DFT code's difference from it on single points at a charge of −1, each with its own elements. That is because VASP's PAW files here are lighter."}, "values": {"host_band_gap_in_HSE06_eV": 2.0, "stable_charges": [1, -1], "further_charges_may_be_stable": true, "transition_levels": [{"charges": "+1/-1", "above_valence_band_eV": 0.45, "below_conduction_band_eV": 1.55}], "formation_energy_with_fermi_level_at_valence_band_top_eV": {"+1": 2.54, "-1": 3.43}, "formation_energy_with_fermi_level_in_mid_gap_eV": 2.43, "growth_for_these_energies": {"favours_the_defect": "most", "chemical_potentials_from_elements_at_0_K_eV": {"N": -1.03, "Se": -0.23}, "in_equilibrium_with": ["elemental As", "N₂ gas at 1000 K and 1 bar"]}}, "bader_charges": {"method": "Bader's partition of r²SCAN+rVV10's density in our DFT code, on VASP's structures and spins, in units of e. They are usually much smaller than formal charges.", "by_the_cell's_charge": {"+1": {"guest": -1.4, "atom_that_it_replaces": -0.33, "nearest_neighbours": [{"element": "As", "count": 3, "mean_charge": 0.89, "in_the_perfect_crystal": 0.54}]}, "−1": {"guest": -1.37, "atom_that_it_replaces": -0.33, "nearest_neighbours": [{"element": "As", "count": 2, "mean_charge": 0.94, "in_the_perfect_crystal": 0.54}]}}}, "second_code": {"method": "Our DFT code repeated the stable states in r²SCAN+rVV10 as single points on VASP's structures and spins, with its own PAW files and its own energies of the elements. It then searched each for a lower electronic state, with the spin free and the atoms held. The structures, the band edges, any change in a larger supercell and any hydrogen-like estimate are taken from the first calculation, so those aren't checked.", "levels_above_valence_band": {"(+1/−1)": {"VASP_eV": 0.45, "dft_eV": 0.45, "difference_as_percent_of_the_gap": 0.3}}, "formation_energy_from_the_elements_in_mid_gap": {"VASP_eV": 1.5, "dft_eV": 1.63, "difference_as_percent": 8.7}, "search_by_charge": {"+1": "It found no state more than 0.05 eV lower.", "−1": "It found no state more than 0.05 eV lower."}}}, "HSE06": {"method": {"name": "HSE06 supercell at one k-point, with the atoms relaxed from where r²SCAN+rVV10 left them after a search in PBEsol, and corrected for its size, with r²SCAN+rVV10's changes of energy in a larger supercell of 120 atoms at four k-points", "program": "Our DFT code, after the semilocal runs in VASP 6.6.1, with our own scripts for the search, the relaxations and the size correction", "known_error": "As it's run here, 22 levels of single acceptors were 0.12 eV from measured ones on average, or 29% of their mean depth. It gave no value for 2 more, which may be the harder ones. The tests of the method as it's run here weren't blind: the calculation, and our rules for which values count, were refined after results on those cases had been seen, though nothing was fitted to them."}, "values": {"host_band_gap_eV": 2.04, "stable_charges": [1, -1], "transition_levels": [{"charges": "+1/-1", "above_valence_band_eV": 0.6, "below_conduction_band_eV": 1.44}]}}, "DD-RSH-CAM": {"method": {"name": "DD-RSH-CAM supercell at one k-point, with the atoms relaxed from where r²SCAN+rVV10 left them after a search in PBEsol, and corrected for its size, with r²SCAN+rVV10's changes of energy in a larger supercell of 120 atoms at four k-points", "program": "Our DFT code, after the semilocal runs in VASP 6.6.1, with our own scripts for the search, the relaxations and the size correction", "known_error": "As it's run here, 20 levels of single acceptors were 0.53 eV from measured ones on average, or 122% of their mean depth, and mostly too deep. We count that as a miss. It gave no value for 4 more, which may be the harder ones. The tests of the method as it's run here weren't blind: the calculation, and our rules for which values count, were refined after results on those cases had been seen, though nothing was fitted to them."}, "values": {"host_band_gap_eV": 2.16, "stable_charges": [1, -1], "transition_levels": [{"charges": "+1/-1", "above_valence_band_eV": 0.66, "below_conduction_band_eV": 1.49}]}}}, "formation_energy_from_the_elements_in_mid_gap": {"about": "The guest comes from its element at 0 K, and any atom that it replaces returns to its own, so no compound limits their chemical potentials. The Fermi level is in the middle of HSE06's gap, and each method has its own lowest charge there. The elements have r²SCAN's structures and magnetic orders in each method, but for weak moments and moves worth under 0.05 eV, and any change that r²SCAN found in a larger supercell is added in each. Unless it's noted otherwise, the r²SCAN and rev-vdW-DF2 values are VASP's, shifted by our DFT code's difference from it on single points in r²SCAN. The HSE06 value comes from the same code and supercells as its levels, with no dispersion forces. The rev-vdW-DF2 value comes from single points in VASP on r²SCAN's structures and spins, at each charge within 0.5 eV of the lowest in r²SCAN. HSE06's and rev-vdW-DF2's formation energies haven't been checked against measurements.", "r²SCAN+rVV10": {"program": "VASP, shifted towards our DFT code", "charge": -1, "energy_eV": 1.63}, "HSE06": {"program": "our DFT code", "charge": -1, "energy_eV": 1.84, "by_charge_with_fermi_level_at_valence_band_top_eV": {"+1": 1.66, "−1": 2.86}}, "rev-vdW-DF2": {"program": "VASP, shifted towards our DFT code", "charge": -1, "energy_eV": 1.68}, "agreement": {"on_the_sign": "they agree", "spread_eV": 0.21}}, "explaining_quantities": {"about": "These are for the first supercell, and the charges that came out stable, except those whose energy is only an estimate. Each functional relaxes from the last one's structure, and stops once it's predicted to gain under 8 meV more (16 in r²SCAN, after its first step), so distances may be a few hundredths of an Å off its own minimum, or still the last one's. One k-point can split bonds that should be equal, by as much as 6% for a soft centre in a narrow gap, and so a splitting of that size doesn't show a real distortion. A guest's move off its site may be false too. Orbitals are Kohn–Sham ones at the supercell's one k-point, which misses the band edges, and count from that functional's own valence-band top with no correction for the cell's charge, so they aren't transition levels. The nearest atoms needn't all be bonded.", "host_band_edges_on_r²SCAN+rVV10's_structure_with_the_mean_potentials_aligned": {"r²SCAN+rVV10": {"valence_band_top_eV": 0.0, "conduction_band_bottom_eV": 1.48}, "HSE06": {"valence_band_top_eV": -0.25, "conduction_band_bottom_eV": 1.75}}, "host_static_permittivity_in_r²SCAN_principal_values": [7.4, 14.9], "r²SCAN+rVV10": {"moments_and_shares": "within VASP's atomic spheres", "nearest_atoms_of_the_replaced_atom_Å": {"As": [2.4, 2.42]}, "by_charge": {"+1": {"nearest_atoms_Å": {"As": [1.89, 1.91]}, "guest_off_its_site_Å": 1.14, "largest_move_of_a_host_atom_Å": 0.76, "the_cell's_moment_μB": 0, "highest_filled_orbital": {"eV": -0.07, "percent_on_the_guest": 1}, "lowest_empty_orbital": {"eV": 1.28, "percent_on_the_guest": 3}}, "-1": {"nearest_atoms_Å": {"As": [1.76, 1.8]}, "guest_off_its_site_Å": 0.54, "largest_move_of_a_host_atom_Å": 0.62, "the_cell's_moment_μB": 0, "highest_filled_orbital": {"eV": -0.03, "percent_on_the_guest": 13}, "lowest_empty_orbital": {"eV": 1.63, "percent_on_the_guest": 0}}}}, "HSE06": {"moments_and_shares": "Hirshfeld's and Voronoi's, in our DFT code", "nearest_atoms_of_the_replaced_atom_Å": {"As": [2.38, 2.41]}, "by_charge": {"+1": {"nearest_atoms_Å": {"As": [1.89, 1.89, 1.89]}, "guest_off_its_site_Å": 1.15, "largest_move_of_a_host_atom_Å": 0.83, "the_cell's_moment_μB": 0, "highest_filled_orbital": {"eV": -0.07, "percent_on_the_guest": 1}, "lowest_empty_orbital": {"eV": 1.95, "percent_on_the_guest": 2}}, "-1": {"nearest_atoms_Å": {"As": [1.75, 1.78]}, "guest_off_its_site_Å": 0.55, "the_cell's_moment_μB": 0, "highest_filled_orbital": {"eV": -0.01}, "lowest_empty_orbital": {"eV": 2.21, "percent_on_the_guest": 0}}}}, "DD-RSH-CAM": {"moments_and_shares": "Hirshfeld's and Voronoi's, in our DFT code", "nearest_atoms_of_the_replaced_atom_Å": {"As": [2.38, 2.41]}, "by_charge": {"+1": {"nearest_atoms_Å": {"As": [1.88, 1.88, 1.88]}, "guest_off_its_site_Å": 1.15, "largest_move_of_a_host_atom_Å": 0.83, "the_cell's_moment_μB": 0, "highest_filled_orbital": {"eV": -0.07, "percent_on_the_guest": 1}, "lowest_empty_orbital": {"eV": 2.07, "percent_on_the_guest": 2}}, "-1": {"nearest_atoms_Å": {"As": [1.75, 1.78]}, "guest_off_its_site_Å": 0.55, "largest_move_of_a_host_atom_Å": 0.64, "the_cell's_moment_μB": 0, "highest_filled_orbital": {"eV": -0.03, "percent_on_the_guest": 11}, "lowest_empty_orbital": {"eV": 2.35, "percent_on_the_guest": 0}}}}}, "structure": {"host": {"relaxed_in": "r²SCAN+rVV10", "relaxed_by": "our DFT code", "cell": {"a": 4.322, "b": 9.996, "c": 12.807, "beta": 109.2}, "sites": [["As", "4e", 0.108, 0.1757, 0.4892], ["As", "4e", 0.3747, 0.1973, 0.7645], ["Se", "4e", 0.1281, 0.6193, 0.5974], ["Se", "4e", 0.3178, 0.0911, 0.3468], ["Se", "4e", 0.4401, 0.702, 0.3782]], "starting_structure": "a measured one from the Crystallography Open Database"}, "defect_in_r²SCAN+rVV10": {"supercell_vectors_Å": [[0.0, 9.996, 0.0], [0.104, 0.0, 12.094], [12.967, 0.0, 0.006]], "the_16_nearest_atoms_from_the_guest_by_charge_Å": {"+1": [["As", 1.61, -0.14, 0.97], ["As", -0.01, 1.33, -1.36], ["As", -1.6, 0.24, 1.0], ["Se", -1.65, 2.49, 0.09], ["Se", -1.3, 0.05, -3.01], ["Se", 0.84, 0.97, 3.03], ["Se", 2.71, 1.96, 0.28], ["Se", -3.37, -0.71, -0.42], ["Se", 0.51, -2.87, 2.7], ["Se", 0.48, -3.08, -2.65], ["Se", 2.94, 0.06, -3.05], ["Se", -1.83, -3.87, -0.05], ["As", -4.22, 1.31, -1.42], ["Se", 2.52, -3.94, -0.06], ["As", 4.3, 1.26, -1.4], ["As", 0.13, 1.06, -4.73]], "-1": [["As", 1.28, 0.13, 1.2], ["As", -0.43, 1.42, -1.02], ["As", -2.53, 0.33, 1.58], ["Se", -1.87, 0.24, -2.68], ["Se", -2.1, 2.46, 0.57], ["Se", 2.36, 2.34, 0.62], ["Se", 0.23, 1.3, 3.26], ["Se", -0.12, -2.81, -2.29], ["Se", 2.41, 0.31, -2.7], ["Se", -0.07, -2.59, 2.96], ["Se", -4.13, -0.51, -0.06], ["Se", 1.95, -3.68, 0.26], ["As", 3.82, 1.56, -1.1], ["Se", -2.4, -3.72, 0.25], ["Se", 4.54, -0.51, -0.09], ["As", -0.51, 1.29, -4.38]]}}}, "notes": {"on all the methods": ["Charges from +1 to −1 were calculated, in a supercell of 60 atoms whose images lie 10.0 Å apart. There, at one mean-value k-point, away from Γ, VASP relaxed 103 defect structures with PBEsol, and then, with r²SCAN+rVV10, the best at each charge that the defect held. A relaxation stops, often at its first step in the second functional, once it is predicted to gain under 4 meV more in the first or 8 meV in the second (16 after its first step), and that gain is counted. One that runs out of steps may have up to 50 meV left. The size correction (after Kumagai and Oba) uses a static permittivity of 7.4 to 14.9 by axis. Of the structures in PBEsol, 28 began from random distortions on the reported site, at charges of +1, 0 and −1, and two of these came to no usable end. Where PBEsol left other forms near the best there, the lowest few were relaxed in r²SCAN+rVV10 too. Last, three in PBEsol began from the best structure of a nearby charge. That stage found no clearly lower state that is counted. Since the first supercell's size can decide between close structures, two more of them, at charges of +1 and −1, were relaxed in r²SCAN+rVV10 in a larger one too. No clearly lower state came of that. Each of three sites of Se had its own search through the charges. The numbers here are for the site Se1, on which the defect costs least in r²SCAN+rVV10, to within 0.05 eV, at a charge of +1.", "At a charge of +1 at least one starting structure didn't settle, or moved atoms too far out for this cell, and is left out.", "The levels on the other sites are only for information, and are from r²SCAN+rVV10's energies in the first supercell, counted from HSE06's valence-band top. On Se2 it costs 0.24 eV more in mid-gap, and has (+1/−1) at 0.41 eV. On Se3 it costs 0.72 eV more in mid-gap, and has (+1/0) unsettled at 0.22 eV; (0/−1) at 0.64 eV.", "Only the nearest neighbours are listed, so longer bonds may be left out.", "An element's sites are numbered in the order in which the structure lists them.", "Every value leaves out spin–orbit coupling, which in r²SCAN+rVV10 hardly changes the host's gap.", "The host was relaxed with its symmetry kept. On a coarser k-mesh that both codes took, VASP's gap with the supercell's PAW files differs from our DFT code's in HSE06 by −0.006 eV (−0.3%), and in DD-RSH-CAM by +0.011 eV (+0.5%).", "DD-RSH-CAM's share of exact exchange comes from the electronic permittivity in r²SCAN, and wasn't made self-consistent. Fitted to the screening in the random-phase approximation on r²SCAN's bands, its inverse range is 1.20 Å⁻¹.", "The search can still miss a lower structure. In 91 settled defects of a random sample, twelve further random starting structures at each charge that they held lowered the least energy at some Fermi level by over 0.1 eV in 11, in r²SCAN's first supercell. The median of those falls was 0.4 eV (17% of the gap), and the largest 1.9 eV. Counting unstable charges too, 27 of 424 states fell by over 0.1 eV. This record's values include no such further random structures.", "To scale any error here, 0.1 eV is 5% of this crystal's gap in HSE06. The tests and other runs of ours that the methods' notes cite mostly used earlier builds of the programs."], "on r²SCAN+rVV10": ["Aligned by the mean electrostatic potential, HSE06's valence-band top lies 0.25 eV below r²SCAN+rVV10's, and its conduction-band bottom 0.26 eV above r²SCAN+rVV10's, whose gap is 1.48 eV with the supercell's settings. Unless it is said below, a deep level stays put while those edges move, so its depth changes by that edge's shift.", "With r²SCAN+rVV10, VASP also relaxed the states that are stable or nearly so in a larger supercell, of 120 atoms whose images lie 15.7 Å apart, and corrected them likewise. That changed their energies by +0.05 eV at +1, +0.02 eV at 0, +0.04 eV at 0 with the hole trapped and +0.01 eV at −1. In that cell they and the perfect crystal were last relaxed with four k-points in place of one, which by itself changed their energies by up to 0.04 eV, except that a state with a trapped or a widely spread carrier kept one, and takes that change from a state without it. The results include those changes, while the structures and the relaxation that follows a capture are the first cell's. Any other charge takes the change of the nearest one that was repeated without a trapped carrier. Counting from the valence-band top, the first cell alone gave (+1/−1) at 0.46 eV.", "The level (+1/−1) takes more than one electron at once, but there the charge 0 lies 0.10 eV higher with its hole self-trapped (and its self-interaction taken out), so near that a negative U isn't shown.", "At a charge of −1, it has 2 As at 1.76 to 1.80 Å, where Se had 2 As at 2.39 to 2.42 Å, and lies 0.5 Å off the site. At a charge of +1, it has 3 As at 1.90 Å, where Se had 2 As at 2.39 to 2.42 Å, and lies 1.1 Å off the site, and 2 As atoms have moved 0.6 to 0.8 Å towards the defect's site, and two Se have formed a bond of 2.40 Å.", "The following capture's numbers are only for information, and aren't settled, since one of its two states is never stable. At a charge of 0 the defect can capture an electron from the conduction-band bottom, which frees 1.65 eV. The atoms then move, by 4.1 amu^½ Å in mass-weighted distance, and give 0.26 eV to phonons, so the emission peaks at 1.39 eV. Of that relaxation, 0.04 eV is the correction for the cell's size, mostly for the ions' polarisation beyond it. The motion and its forces are only those within the cell. By the forces that set off that motion, the phonons' mean energy is 32 meV, and so the Huang–Rhys factor is 8.0. That makes the band 0.22 eV wide at half its height in the cold, and 0.29 eV at 300 K. The two states' parabolas cross 1.9 eV up, which is the classical barrier to capture without light. Any error in HSE06's gap passes into these energies. This capture is at the level (0/−1), 0.35 eV above the valence-band top and 1.65 eV below the conduction-band bottom. That isn't among the levels above, since the state at a charge of 0 misses being stable by 0.10 eV where it comes nearest. In that state the hole traps itself. 26% of its orbital is on one N, with 39% in all on three Se and 9% on one As, up to 6.4 Å away. The N's 2 bonds to As, of 1.76 to 1.80 Å, lengthen by between 0.00 and 0.04 Å.", "With the Fermi level at the valence-band top, the formation energy is 3.08 eV at a charge of 0. By these runs that charge is never stable.", "N₂ is taken as no richer than at 1000 K and 1 bar, and all else is at 0 K.", "The chemical potentials rest on energies at 0 K in r²SCAN+rVV10, by our DFT code, of the elements, the host and any competing phases, each relaxed within its symmetry and searched for lower magnetic states in small cells. Those phases were picked from lists of known and predicted crystals by earlier calculations and learned potentials' estimates, so one may have been missed. Unmeasured cells that seem to be only the host with a little of the guest weren't counted."], "on HSE06": ["Our DFT code then relaxed the perfect cell and four of the defect's structures in HSE06, on the same lattice but without dispersion forces. The perfect cell's atoms moved by up to 0.04 Å, which gained 0.12 eV, and the defect's structures were given the same moves beforehand. The valence-band top and the gap of 2.04 eV are HSE06's by our DFT code for the crystal's own cell, whose atoms were relaxed likewise, but on a k-mesh and with its symmetry kept. That widened the gap by 0.04 eV.", "At each structure's end our DFT code searched for a lower electronic state, with the net spin free. The atoms were held in that search, so it can miss a state that is lower only once they have moved. For the states that count it found none more than 0.03 eV lower.", "With r²SCAN+rVV10, VASP also relaxed the states that are stable or nearly so in a larger supercell, of 120 atoms whose images lie 15.7 Å apart, and corrected them likewise. That changed their energies by +0.05 eV at +1, +0.04 eV at 0 and +0.01 eV at −1. In that cell they and the perfect crystal were last relaxed with four k-points in place of one, which by itself changed their energies by up to 0.04 eV, except that a state with a trapped or a widely spread carrier kept one, and takes that change from a state without it. HSE06 wasn't run in that cell, and its energies at those charges are given the same changes. Any other charge takes the change of the nearest one that was repeated without a trapped carrier. Where its own hole is spread and not trapped, that state takes the change of the one without it.", "As the Fermi level rises through the gap, the defect's charge goes from +1 to −1. (+1/−1) lies 0.60 eV above the valence-band top and 1.44 eV below the conduction-band bottom. It takes more than one electron at once (negative U), and there the charge 0 lies 0.23 eV higher.", "Counting from the valence-band top, the study from r²SCAN+rVV10's energies, in HSE06's gap of 2.00 eV on r²SCAN's structure, has (+1/−1) at 0.45 eV.", "At a charge of −1, it has 2 As at 1.75 to 1.78 Å, where Se had 2 As at 2.38 to 2.41 Å, and lies 0.5 Å off the site. At a charge of +1, it has 3 As at 1.89 Å, where Se had 2 As at 2.38 to 2.41 Å, and lies 1.1 Å off the site, and one Se atom has moved 0.8 Å away from the defect's site, and two Se have formed a bond of 2.37 Å.", "The defect's own relaxation in HSE06 gained 0.06 eV at +1, 0.07 eV at 0 and 0.02 eV at −1.", "The following capture's numbers are only for information, and aren't settled, since one of its two states isn't counted as stable. At a charge of 0 the defect can capture an electron from the conduction-band bottom, which frees 1.67 eV. The atoms then move, by 4.3 amu^½ Å in mass-weighted distance, and give 0.38 eV to phonons, so the emission peaks at 1.29 eV. Of that relaxation, 0.05 eV is the correction for the cell's size, mostly for the ions' polarisation beyond it. The motion and its forces are only those within the cell. By the forces that set off that motion, the phonons' mean energy is 31 meV, and so the Huang–Rhys factor is 12. That makes the band 0.25 eV wide at half its height in the cold, and 0.35 eV at 300 K. The two states' parabolas cross 1.1 eV up, which is the classical barrier to capture without light. Any error in HSE06's gap passes into these energies. This capture is at the level (0/−1), 0.37 eV above the valence-band top and 1.67 eV below the conduction-band bottom. That isn't among the levels above, since the state at a charge of 0 misses being stable by 0.23 eV where it comes nearest. In that state, with one unpaired electron and 66% of the atoms' spin on one N and one Se, it has 2 As at 1.78 to 1.83 Å, where Se had 2 As at 2.38 to 2.41 Å, and lies 0.8 Å off the site."], "on DD-RSH-CAM": ["Our DFT code then relaxed the perfect cell and four of the defect's structures in DD-RSH-CAM, on the same lattice but without dispersion forces. The perfect cell's atoms moved by up to 0.04 Å, which gained 0.13 eV, and the defect's structures were given the same moves beforehand. The valence-band top and the gap of 2.16 eV are DD-RSH-CAM's by our DFT code for the crystal's own cell, whose atoms were relaxed likewise, but on a k-mesh and with its symmetry kept. That widened the gap by 0.04 eV. DD-RSH-CAM's share of exact exchange falls from 100% at short range to 11% at long range, which is the inverse of the crystal's electronic permittivity, and is half way between at 0.4 Å.", "At each structure's end our DFT code searched for a lower electronic state, with the net spin free. The atoms were held in that search, so it can miss a state that is lower only once they have moved. For the states that count it found none more than 0.03 eV lower.", "With r²SCAN+rVV10, VASP also relaxed the states that are stable or nearly so in a larger supercell, of 120 atoms whose images lie 15.7 Å apart, and corrected them likewise. That changed their energies by +0.05 eV at +1, +0.04 eV at 0 and +0.01 eV at −1. In that cell they and the perfect crystal were last relaxed with four k-points in place of one, which by itself changed their energies by up to 0.04 eV, except that a state with a trapped or a widely spread carrier kept one, and takes that change from a state without it. DD-RSH-CAM wasn't run in that cell, and its energies at those charges are given the same changes. Any other charge takes the change of the nearest one that was repeated without a trapped carrier. Where its own hole is spread and not trapped, that state takes the change of the one without it.", "As the Fermi level rises through the gap, the defect's charge goes from +1 to −1. (+1/−1) lies 0.66 eV above the valence-band top and 1.49 eV below the conduction-band bottom. It takes more than one electron at once (negative U), and there the charge 0 lies 0.14 eV higher.", "Counting from the valence-band top, the study from r²SCAN+rVV10's energies, in HSE06's gap of 2.0 eV, has (+1/−1) at 0.45 eV. That puts (+1/−1) 1.55 eV below HSE06's conduction-band bottom.", "At a charge of −1, it has 2 As at 1.75 to 1.78 Å, where Se had 2 As at 2.38 to 2.41 Å, and lies 0.5 Å off the site. At a charge of +1, it has 3 As at 1.88 Å, where Se had 2 As at 2.38 to 2.41 Å, and lies 1.2 Å off the site, and one Se atom has moved 0.8 Å away from the defect's site, and two Se have formed a bond of 2.36 Å.", "The defect's own relaxation in DD-RSH-CAM gained 0.07 eV at +1, 0.06 eV at 0 and 0.02 eV at −1.", "The following capture's numbers are only for information, and aren't settled, since one of its two states isn't counted as stable. At a charge of 0 the defect can capture an electron from the conduction-band bottom, which frees 1.64 eV. The atoms then move, by 4.1 amu^½ Å in mass-weighted distance, and give 0.51 eV to phonons, so the emission peaks at 1.13 eV. Of that relaxation, 0.05 eV is the correction for the cell's size, mostly for the ions' polarisation beyond it. The motion and its forces are only those within the cell. By the forces that set off that motion, the phonons' mean energy is 33 meV, and so the Huang–Rhys factor is 15. That makes the band 0.30 eV wide at half its height in the cold, and 0.40 eV at 300 K. The two states' parabolas cross 0.63 eV up, which is the classical barrier to capture without light. Any error in DD-RSH-CAM's gap passes into these energies. This capture is at the level (0/−1), 0.52 eV above the valence-band top and 1.64 eV below the conduction-band bottom. That isn't among the levels above, since the state at a charge of 0 misses being stable by 0.14 eV where it comes nearest. In that state, with one unpaired electron and 57% of the atoms' spin on one N, it has 2 As at 1.79 to 1.84 Å, where Se had 2 As at 2.38 to 2.41 Å, and lies 0.8 Å off the site."]}, "run_times": ["HSE06 single point, with a search for lower states, in our DFT code, 2 runs (60 atoms): 355 to 1,450 s each on 8 vCPUs (Intel Xeon).", "HSE06 relaxation, with a search for lower states, in our DFT code, 5 runs (60 atoms): 1,198 to 2,157 s each on 8 vCPUs (AMD EPYC, Intel Xeon).", "HSE06 band edges of the host in our DFT code, 2 runs (20 atoms): 62 to 88 s each on 16 vCPUs (Intel Xeon).", "HSE06 relaxation of the host's own cell in our DFT code (20 atoms): 133 s on 8 vCPUs (Intel Xeon).", "DD-RSH-CAM single point, with a search for lower states, in our DFT code, 2 runs (60 atoms): 1,098 to 1,436 s each on 8 vCPUs (Intel Xeon).", "DD-RSH-CAM relaxation, with a search for lower states, in our DFT code, 5 runs (60 atoms): 1,290 to 3,198 s each on 8 vCPUs (AMD EPYC, Intel Xeon).", "DD-RSH-CAM band edges of the host in our DFT code, 2 runs (20 atoms): 99 to 171 s each on 16 vCPUs (AMD EPYC, Intel Xeon).", "DD-RSH-CAM relaxation of the host's own cell in our DFT code (20 atoms): 84 s on 8 vCPUs (AMD EPYC).", "HSE06 single point of a reference in our DFT code, 2 runs (2 to 3 atoms): 8 to 26 s each on 8 vCPUs (AMD EPYC).", "r²SCAN+rVV10 single point, with a search for lower states, in our DFT code, 3 runs (60 atoms): 91 to 117 s each on 8 vCPUs (AMD EPYC, Intel Xeon).", "r²SCAN+rVV10 single point of a reference in our DFT code, 2 runs (2 to 3 atoms): 3 to 6 s each on 8 vCPUs (AMD EPYC, Intel Xeon)."]}